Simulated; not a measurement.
{"formula": "Sr3Cu2Si2", "space_group": "C2/m", "property": "electric field gradients and quadrupole couplings", "method": {"name": "r²SCAN", "program": "dft", "known_error": "In our tests on 74 crystals, 83 quadrupole couplings of various elements lay typically 10% from the measured ones, and within 25% four times in five, though small ones can be far off."}, "notes": ["The gradients are for atoms at rest. Vzz is the tensor's principal value of largest size. A coupling is the size of eQVzz/h, for the isotope's tabulated quadrupole moment Q (Stone, IAEA, INDC(NDS)-0833, 2021). A site's number counts its element's sites in the structure's order."], "caution": "Some of these results are doubtful; see the notes after them.", "structure": {"cell": {"a": 11.25, "b": 4.596, "c": 7.524, "beta": 112.31}, "sites": [["Sr", "2a", 0, 0, 0], ["Sr", "4i", 0.1827, 0, 0.6424], ["Cu", "4i", 0.3135, 0, 0.0804], ["Si", "4i", 0.4835, 0, 0.6506]], "relaxed_in": "r²SCAN", "starting_structure": "a calculated one from the Alexandria database"}, "values": {"sites": {"Sr1": {"Vzz_1e21_V_per_m2": -4.48, "asymmetry": 0.21, "isotope": "87Sr", "quadrupole_coupling_size_MHz": 33.1, "highest_NQR_line_MHz": 5.49}, "Sr2": {"Vzz_1e21_V_per_m2": -1.48, "asymmetry": 0.25, "isotope": "87Sr", "quadrupole_coupling_size_MHz": 10.9, "highest_NQR_line_MHz": 1.81}, "Cu": {"Vzz_1e21_V_per_m2": 8.61, "asymmetry": 0.46, "Vzz_axis": "at 86° to its shortest bond (to Si)", "isotope": "63Cu", "quadrupole_coupling_size_MHz": 45.8, "highest_NQR_line_MHz": 23.7}, "Si": {"Vzz_1e21_V_per_m2": 2.29, "asymmetry": 0.21}}}, "ground_state": {"method": "r²SCAN", "program": "dft", "energy_above_hull_meV_per_atom": 105, "magnetic_order": "none"}, "notes_on_the_results": {"notes": ["By Löwdin's projections, Cu's d orbitals hold 9.76 electrons, and dxy + dx²−y² − (dxz + dyz)/2 − dz² is −0.02, with z along the axis of Vzz. These counts move charge from anions to cations, so they compare only between sites with like neighbours, and to about 0.03 electron. A positive imbalance makes Vzz more positive, but uneven p orbitals, which aren't counted, often outweigh it.", "At Sr1, Sr2 and Si, a coarser mesh of k-points may change the gradient by up to a quarter, or by 0.04 × 10²¹ V/m² where it is small."]}, "run_times": {"this_property": ["r²SCAN single point with electric field gradients, 2 runs (7 atoms): 12 s (1,152 k-points) and 14 s (2,304 k-points) on 16 vCPUs (AMD EPYC).", "r²SCAN single point (7 atoms, 525 k-points): 13 s on 16 vCPUs (Intel Xeon).", "Together these used 10 vCPU-minutes."]}}